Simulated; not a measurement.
{"formula": "SrIn2Se2S2", "space_group": "Cccm", "property": "band gap under pressure", "method": {"name": "r²SCAN+rVV10, from cells of slightly less and more volume with the shape and atoms relaxed, at 0 K", "program": "dft", "known_error": "In our tests of r²SCAN on nine mostly stiff crystals without moments, the gap's dE/d ln V was on average 1.0 eV from the measured one and its dE/dP 7 meV per GPa, though a soft crystal's error per GPa can be many times that."}, "notes": ["The remaining notes are on the crystal's structure and ground state.", "The gap in r²SCAN+rVV10 is typically 20 to 30% too narrow, by our tests."], "values": {"gap_slope_with_pressure_meV_per_GPa": 33.5, "gap_slope_with_log_volume_eV": -1.18, "least_direct_gap_slope_with_log_volume_eV": -1.48, "hydrostatic_bulk_modulus_GPa": 35.2}, "structure": {"cell": {"a": 6.661, "b": 10.644, "c": 10.784}, "sites": [["Sr", "4a", 0, 0, 0.25], ["In", "8l", 0.0028, 0.2769, 0], ["Se", "8k", 0.25, 0.25, 0.318], ["S", "8l", 0.2146, 0.0763, 0]], "relaxed_in": "r²SCAN+rVV10", "starting_structure": "a calculated one, made by putting other elements into a structure from the Materials Project or the Crystallography Open Database and relaxing it with the learned potential PET-OMat"}, "ground_state": {"method": "r²SCAN+rVV10", "program": "dft", "energy_above_hull_meV_per_atom": 13, "band_gap_eV": 2.42, "magnetic_order": "none"}, "notes_on_the_results": {"notes": ["With 2% less and more volume (steps of 0.02 in ln V), and the shape and atoms relaxed, the pressure changes by +0.75 and −0.66 GPa, which is a bulk modulus of 35.2 GPa. Each 1% of volume changes a by 0.17%, b by 0.46% and c by 0.37%.", "The r²SCAN+rVV10 gap changes by +24 meV when squeezed and by −24 meV when stretched, so dE/d ln V is −1.18 eV and dE/dP is 33.5 meV per GPa.", "The least direct gap changes by +30 meV when squeezed and by −29 meV when stretched, so its dE/d ln V is −1.48 eV and its dE/dP is 42.0 meV per GPa."]}, "run_times": {"this_property": ["r²SCAN+rVV10 relaxation in a fixed cell, 6 runs (14 atoms, 108 k-points): from 12 s (2 steps) to 21 s (5 steps) on 16 vCPUs (AMD EPYC), summing to 1.7 min.", "r²SCAN+rVV10 single point with band energies, 3 runs (14 atoms, 32 k-points, bands at 25 k-points): 7 to 8 s each on 16 vCPUs (AMD EPYC), summing to 23 s.", "Together these used 33 vCPU-minutes."]}}